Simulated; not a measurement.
{"formula": "SrRh6SiSb3", "space_group": "P-6m2", "property": "plasma frequency and Fermi velocity", "method": {"name": "r²SCAN", "program": "The DFT code and BoltzTraP2 26.3.1", "known_error": "In our tests on 28 metals, its plasma frequencies missed the measured ones by 13% in the median and were mostly too high, most of all in the magnets Fe and FeSn, at 1.7 and 2.6 times the measured."}, "notes": ["BoltzTraP2 interpolated the bands from 108 irreducible k-points. The sums over the Fermi surface are at 300 K, without spin–orbit coupling. The plasma frequency is Drude's, unscreened. All electrons are taken to have one mean free path λ, which isn't calculated. Correlations that make electrons heavier are left out."], "values": {"plasma_frequency_eV": 3.07, "rms_fermi_velocity_1e5_m_per_s": 4.24, "resistivity_times_mean_free_path_1e-16_ohm_m2": 23.8, "lowest_plasma_frequency_eV": 2.81, "highest_plasma_frequency_eV": 3.18, "resistivity_times_mean_free_path_along_best_axis_1e-16_ohm_m2": 22.1, "resistivity_times_mean_free_path_along_worst_axis_1e-16_ohm_m2": 28.2}, "structure": {"cell": {"a": 7.482, "c": 3.944}, "sites": [["Sr", "1a", 0, 0, 0], ["Rh", "3j", 0.5248, 0.4752, 0], ["Rh", "3k", 0.2111, 0.7889, 0.5], ["Si", "1c", "1/3", "2/3", 0], ["Sb", "3k", 0.8083, 0.1917, 0.5]], "relaxed_in": "r²SCAN", "starting_structure": "a calculated one, made by putting other elements into a structure from the Materials Project or the Crystallography Open Database and relaxing it with the learned potential PET-OMat"}, "ground_state": {"method": "r²SCAN", "program": "dft", "energy_above_hull_meV_per_atom": 0, "magnetic_order": "none"}, "notes_on_the_results": {"notes": ["The plasma frequency is 3.18 eV in the ab plane and 2.81 along c, with a root mean square of 3.07. On their own k-mesh, these sums have 0.35 states per eV and atom at the Fermi level.", "The resistivity times λ is 22.1 × 10⁻¹⁶ Ω m² in the ab plane and 28.2 along c, with a harmonic mean of 23.8."]}, "run_times": {"this_property": ["r²SCAN single point with band energies (11 atoms, 270 k-points, bands at 56 k-points): 28 s on 4 vCPUs (AMD EPYC).", "r²SCAN single point with band energies, 2 runs (11 atoms, 270 k-points): 14 s (bands at 108 k-points) and 34 s (bands at 320 k-points) on 16 vCPUs (AMD EPYC).", "BoltzTraP2, band interpolation and Boltzmann transport, 2 runs (11 atoms, 5 bands): 3 s (56 irreducible k-points) and 4 s (108 irreducible k-points) on 4 vCPUs (Intel Xeon).", "Together these used 15 vCPU-minutes."]}}